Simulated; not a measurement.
{"formula": "BaY2CoO5", "space_group": "Pnma", "property": "band gap", "method": {"name": "HSE06, without phonons or spin–orbit coupling", "program": "dft", "known_error": "In our tests on 44 magnetic insulators of 3d metals, HSE06 missed the measured gap, mostly an edge of absorption, by 0.7 eV on average, and was usually too wide."}, "notes": ["Excitations within a partly filled d shell can absorb light far below this gap.", "Coordinates of k are in the reciprocal axes of the conventional cell.", "The remaining notes are on the crystal's structure and ground state.", "r²SCAN+U can choose the wrong magnetic order, or give one to a crystal that really has none."], "values": {"band_gap_eV": 3.66, "gap_type": "indirect", "valence_top_at": "zone-boundary point k = (0.5, 0.5, 0)", "conduction_bottom_at": "zone-boundary point k = (0.5, 0, 0)", "least_direct_gap_eV": 3.7, "least_direct_gap_at": "zone-boundary point k = (0.5, 0, 0)", "sizes_of_the_largest_moments_within_atomic_spheres_μB": {"Co": 2.52}}, "structure": {"cell": {"a": 12.286, "b": 5.719, "c": 7.079}, "sites": [["Ba", "4c", 0.0991, 0.25, 0.0786], ["Y", "4c", 0.2083, 0.25, 0.6205], ["Y", "4c", 0.4256, 0.25, 0.9005], ["Co", "4c", 0.3473, 0.25, 0.3069], ["O", "4c", 0.3981, 0.25, 0.5752], ["O", "8d", 0.0653, 0.5039, 0.6672], ["O", "8d", 0.2249, 0.0017, 0.3605]], "relaxed_in": "r²SCAN+U (U = 2.3 eV on Co)", "starting_structure": "a measured one from the Crystallography Open Database"}, "ground_state": {"method": "r²SCAN+U", "program": "dft", "energy_above_hull_meV_per_atom": 0, "band_gap_eV": 2.69, "magnetic_order": "antiferromagnetic"}, "run_times": {"this_property": ["HSE06 single point with band energies (36 atoms, 18 k-points, bands at 7 k-points, spin-polarised): 5.7 min on 32 vCPUs (Intel Xeon)."]}}